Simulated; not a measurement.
{"formula": "Sr4Ti5Si4O22", "space_group": "C2/m", "property": "lattice thermal conductivity", "of": {"temperature_K": 300}, "method": {"name": "the phonons' Boltzmann equation with three-phonon, four-phonon and isotope scattering, and wave-like tunnelling between branches, on forces from r²SCAN", "program": "The DFT code, phono3py 4.13 and FourPhonon 1.3, with our own scripts for the force constants", "known_error": "In our test of r²SCAN near 300 K on 44 crystals that are bonded in three dimensions, it lay typically 13% above single crystals' measured values and 50% above polycrystals', and one in ten was off by a factor of 2."}, "notes": ["The conductivity is a mean over directions, for the perfect lattice as it is at 0 K, whether or not that survives to this temperature.", "The force constants were fitted to the forces in 70 randomly displaced supercells, with Born charges found by perturbation theory with r²SCAN.", "The strongest bonds set the cubic forces' share, which says little of a loosely held atom.", "The carriers' medians are weighted by the heat that each mode carries, and that of the free path needn't be the product of the other two. These medians follow whichever modes still carry the heat, so more scattering can raise them.", "Branches are counted from the lowest at each wavevector.", "The phonons' mesh has 162 wavevectors, and a listed mode's share of the heat is that of all its equivalent wavevectors together. The modes nearest Γ also stand for the longer waves that the mesh misses, so their shares, and those of the lowest frequencies, depend on the mesh.", "Tunnelling between branches is in the conductivity, and is left out of the shares of the heat and of the medians.", "The grains' walls are taken to scatter every phonon. The values by axis within one grain have the bulk crystal's tunnelling.", "An element's sites are numbered in the order in which the structure lists them.", "Wavevectors q are in the reciprocal axes of the conventional cell.", "The remaining notes are on the crystal's structure and ground state.", "The gap in r²SCAN is typically 20 to 30% too narrow, by our tests."], "values": {"conductivity_W_per_m_K": 4.1, "conductivity_by_axis_W_per_m_K": {"a": 3.2, "b": 5.8, "c": 3.3}, "principal_conductivities_W_per_m_K": [3.1, 3.5, 5.8], "isotopically_pure_conductivity_W_per_m_K": 4.1, "conductivity_in_100_nm_grains_W_per_m_K": 3.2, "conductivity_by_axis_within_one_100_nm_grain_W_per_m_K": {"a": 2.4, "b": 4.6, "c": 2.5}, "frequency_below_which_heat_is_carried_in_100_nm_grains_cm-1": {"50%": 80, "90%": 346}, "percent_of_heat_by_the_lowest_three_branches_in_100_nm_grains": 51, "lattice_thermal_diffusivity_mm2_per_s": 1.7, "isochoric_heat_capacity_MJ_per_m3_K": 2.42, "heat_carriers": {"median_free_path_nm": 25, "median_speed_km_per_s": 3.2, "median_lifetime_ps": 7.1, "percent_of_heat_capacity_that_carries_half_the_heat": 0.61}, "frequency_below_which_heat_is_carried_cm-1": {"50%": 69, "90%": 294}, "percent_of_heat_by_frequency_cm-1": {"0 to 50": 27, "50 to 100": 43, "100 to 150": 7, "150 to 200": 6, "200 to 250": 3, "250 to 300": 4, "300 to 350": 2, "350 to 400": 2, "400 to 450": 3, "over 450": 3}, "percent_of_heat_by_branch": {"1": 25, "2": 22, "3": 14, "4": 5, "5": 2, "6": 1, "7 to 105": 30}, "modes_that_carry_the_most_heat": [{"branch": 3, "at": "q = (0, 1/9, 0)", "equivalent_wavevectors": 2, "frequency_cm-1": 53, "speed_km_per_s": 7.2, "lifetime_ps": 19, "percent_of_heat": 4.7}, {"branch": 4, "at": "q = (0, 0, 1/3)", "equivalent_wavevectors": 2, "frequency_cm-1": 77, "speed_km_per_s": 6.6, "lifetime_ps": 10, "percent_of_heat": 3.6}, {"branch": 1, "at": "q = (0, 1/9, 0)", "equivalent_wavevectors": 2, "frequency_cm-1": 23, "speed_km_per_s": 3.5, "lifetime_ps": 53, "percent_of_heat": 3.1}, {"branch": 2, "at": "q = (0, 1/9, 1/3)", "equivalent_wavevectors": 4, "frequency_cm-1": 56, "speed_km_per_s": 4.3, "lifetime_ps": 13, "percent_of_heat": 2.9}, {"branch": 2, "at": "q = (1/3, 1/9, 0)", "equivalent_wavevectors": 4, "frequency_cm-1": 47, "speed_km_per_s": 4.2, "lifetime_ps": 15, "percent_of_heat": 2.9}, {"branch": 3, "at": "q = (1/3, 0, 0)", "equivalent_wavevectors": 2, "frequency_cm-1": 57, "speed_km_per_s": 6.3, "lifetime_ps": 10, "percent_of_heat": 2.8}, {"branch": 1, "at": "q = (1/3, 0, 0)", "equivalent_wavevectors": 2, "frequency_cm-1": 30, "speed_km_per_s": 3.4, "lifetime_ps": 36, "percent_of_heat": 2.8}, {"branch": 1, "at": "q = (1/3, 0, −1/3)", "equivalent_wavevectors": 2, "frequency_cm-1": 33, "speed_km_per_s": 2.9, "lifetime_ps": 42, "percent_of_heat": 2.8}], "heat_capacity_weighted_anharmonic_linewidth_percent_of_frequency": 2.5, "cubic_forces_at_classical_thermal_displacements_percent_of_harmonic": 14, "four_phonon_percent_of_heat_carrying_phonons_scattering": 9, "tunnelling_percent_of_conductivity": 20}, "structure": {"cell": {"a": 13.962, "b": 5.631, "c": 11.887, "beta": 114.35}, "sites": [["Sr", "4i", 0.265, 0, 0.233], ["Sr", "4i", 0.4538, 0, 0.7604], ["Ti", "2a", 0, 0, 0], ["Ti", "4h", 0, 0.2574, 0.5], ["Ti", "4i", 0.2265, 0, 0.4995], ["Si", "4i", 0.0943, 0, 0.7701], ["Si", "4i", 0.3427, 0, 0.9534], ["O", "4i", 0.0302, 0, 0.8563], ["O", "4i", 0.0951, 0, 0.5004], ["O", "4i", 0.2215, 0, 0.8449], ["O", "4i", 0.3534, 0, 0.0905], ["O", "4i", 0.4075, 0, 0.5006], ["O", "8j", 0.0635, 0.2348, 0.6819], ["O", "8j", 0.1055, 0.2604, 0.0814], ["O", "8j", 0.2083, 0.2499, 0.3819]], "relaxed_in": "r²SCAN", "starting_structure": "a measured one from the Crystallography Open Database"}, "ground_state": {"method": "r²SCAN", "program": "dft", "energy_above_hull_meV_per_atom": 0, "magnetic_order": "none"}, "notes_on_the_results": {"notes": ["The direction of the lowest principal value lies 18° from a.", "The conductivity would be 8% higher without four-phonon scattering, and unchanged in the relaxation-time approximation.", "Our own correction for the longest sound waves, which phono3py's mesh samples poorly, gives 14% of the conductivity.", "Tunnelling isn't calculated again for the mean values without four-phonon scattering, with one isotope of each element and in grains, but is held at 0.81 W/(m K).", "By the fitted force constants, the lowest optical mode at Γ is 77 cm⁻¹, moving the atoms mostly along b, with 82% of its kinetic energy on Sr (44% on Sr1 and 38% on Sr2) and 15% on O; and the lowest mode of the waves that double the cell, at q = (0, 0, 1/2), is 44 cm⁻¹, moving the atoms mostly along b, with 49% of its kinetic energy on Sr (28% on Sr2 and 21% on Sr1), 25% on Ti (15% on Ti3) and 22% on O.", "A separate calculation of its harmonic spectrum, by frozen waves, found no imaginary mode at its own wavevectors."]}, "run_times": {"this_property": ["Drawing of randomly displaced supercells: 4 s on 4 vCPUs (Intel Xeon).", "r²SCAN single point, 74 runs: from 9 s (105 atoms, 3 k-points) to 83 s (175 atoms, 6 k-points) on 16 vCPUs (AMD EPYC), summing to 36 min.", "r²SCAN DFPT permittivity and Born charges with their ground state (35 atoms, 50 k-points, further k-points of its own for the field's response): 53 s on 16 vCPUs (AMD EPYC).", "phono3py and FourPhonon, phonon Boltzmann transport with three-phonon scattering and randomly sampled four-phonon processes, after a fit of force constants to given forces (35 atoms, 162 three-phonon q-points): 17 min on 16 vCPUs (AMD EPYC).", "Together these used 14 vCPU-hours."]}}